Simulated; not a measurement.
{"formula": "TiNb4Ir5", "space_group": "P4/mmm", "property": "plasma frequency and Fermi velocity", "method": {"name": "r²SCAN", "program": "The DFT code and BoltzTraP2 26.3.1", "known_error": "In our tests on 28 metals, its plasma frequencies missed the measured ones by 13% in the median and were mostly too high, most of all in the magnets Fe and FeSn, at 1.7 and 2.6 times the measured."}, "notes": ["BoltzTraP2 interpolated the bands from 2208 irreducible k-points. The sums over the Fermi surface are at 300 K, without spin–orbit coupling. The plasma frequency is Drude's, unscreened. All electrons are taken to have one mean free path λ, which isn't calculated. Correlations that make electrons heavier are left out."], "values": {"plasma_frequency_eV": 6.28, "rms_fermi_velocity_1e5_m_per_s": 5.79, "resistivity_times_mean_free_path_1e-16_ohm_m2": 7.87, "lowest_plasma_frequency_eV": 5.26, "highest_plasma_frequency_eV": 6.73, "resistivity_times_mean_free_path_along_best_axis_1e-16_ohm_m2": 6.86, "resistivity_times_mean_free_path_along_worst_axis_1e-16_ohm_m2": 11.2}, "structure": {"cell": {"a": 2.882, "c": 18.844}, "sites": [["Ti", "1a", 0, 0, 0], ["Nb", "2g", 0, 0, 0.1943], ["Nb", "2g", 0, 0, 0.398], ["Ir", "1d", 0.5, 0.5, 0.5], ["Ir", "2h", 0.5, 0.5, 0.0884], ["Ir", "2h", 0.5, 0.5, 0.2962]], "relaxed_in": "r²SCAN", "starting_structure": "a calculated one from the Alexandria database"}, "ground_state": {"method": "r²SCAN", "program": "dft", "energy_above_hull_meV_per_atom": 5, "magnetic_order": "none"}, "notes_on_the_results": {"notes": ["The plasma frequency is 6.73 eV in the ab plane and 5.26 along c, with a root mean square of 6.28. On their own k-mesh, these sums have 0.70 states per eV and atom at the Fermi level.", "The resistivity times λ is 6.86 × 10⁻¹⁶ Ω m² in the ab plane and 11.2 along c, with a harmonic mean of 7.87."]}, "run_times": {"this_property": ["r²SCAN single point with band energies (10 atoms, 392 k-points, bands at 70 k-points): 13 s on 4 vCPUs (AMD EPYC).", "r²SCAN single point with band energies, 10 runs (10 atoms, 392 k-points): from 8 s (bands at 155 k-points) to 22 s (bands at 867 k-points) on 16 vCPUs, summing to 2.9 min.", "BoltzTraP2, band interpolation and Boltzmann transport, 5 runs (10 atoms): from 17 s (14 bands, 70 irreducible k-points) to 61 s (15 bands, 2,208 irreducible k-points) on 4 vCPUs (AMD EPYC), summing to 2.3 min.", "Together these used 57 vCPU-minutes."]}}